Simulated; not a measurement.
{"formula": "Hg3H2As2O8", "space_group": "C2/c", "property": "infrared spectrum", "method": {"name": "r²SCAN+rVV10, from the harmonic vibrations at Γ and the Born charges, with the response to a field in r²SCAN", "program": "dft", "known_error": "In our tests of r²SCAN on 200 measured infrared and Raman lines of 41 crystals, half of the frequencies were within 1.6% and nine in ten within 7%, soft ones worst, but no intensity was compared with a measurement."}, "notes": ["By symmetry, the optical modes are 22Ag + 23Bg, seen in Raman spectra alone; and 21Au + 21Bu, seen in infrared spectra alone.", "Only a few kinds of bond are examined in naming a mode's motion, so it may also stretch others.", "The lines are at their harmonic, transverse frequencies. Stability away from Γ wasn't calculated. Intensities are areas, averaged over directions and for a mole of the formula as it's written. A relative one has the largest as 100, and is null where symmetry forbids the line. Brackets give the direction of the field that is absorbed. Only the main shares of the kinetic energy are given.", "The values leave out spin–orbit coupling.", "The remaining notes are on the crystal's structure and ground state.", "The gap in r²SCAN+rVV10 is typically 20 to 30% too narrow, by our tests."], "caution": "Some of these results are doubtful; see the notes after them.", "structure": {"cell": {"a": 12.972, "b": 8.022, "c": 9.511, "beta": 126.44}, "sites": [["Hg", "4e", 0, 0.253, 0.25], ["Hg", "8f", 0.0698, 0.3505, 0.9162], ["H", "8f", 0.1476, 0.0389, 0.8282], ["As", "8f", 0.198, 0.0781, 0.6337], ["O", "8f", 0.1046, 0.0154, 0.6983], ["O", "8f", 0.1325, 0.2593, 0.5205], ["O", "8f", 0.1525, 0.3778, 0.1901], ["O", "8f", 0.1991, 0.0733, 0.0137]], "relaxed_in": "r²SCAN+rVV10", "starting_structure": "a calculated one from the Materials Project"}, "values": {"infrared_active_lines": 42, "strongest_line_cm-1": 2514, "its_intensity_km_per_mol": 8899, "total_intensity_km_per_mol": 17332, "highest_polar_longitudinal_frequency_cm-1": 2605, "lines": [{"frequency_cm-1": 36, "symmetry": "Bg", "relative_intensity": null, "raman_active": true, "kinetic_energy": "Hg 92%"}, {"frequency_cm-1": 42, "symmetry": "Ag", "relative_intensity": null, "raman_active": true, "kinetic_energy": "Hg 91%"}, {"frequency_cm-1": 42, "symmetry": "Au (∥ b)", "relative_intensity": 0, "raman_active": false, "kinetic_energy": "Hg 91%"}, {"frequency_cm-1": 43, "symmetry": "Ag", "relative_intensity": null, "raman_active": true, "kinetic_energy": "Hg 92%"}, {"frequency_cm-1": 45, "symmetry": "Bg", "relative_intensity": null, "raman_active": true, "kinetic_energy": "Hg 85%"}, {"frequency_cm-1": 48, "symmetry": "Bu (⊥ b)", "relative_intensity": 0, "raman_active": false, "kinetic_energy": "Hg 85%"}, {"frequency_cm-1": 52, "symmetry": "Bu (⊥ b)", "relative_intensity": 0, "raman_active": false, "kinetic_energy": "Hg 92%"}, {"frequency_cm-1": 56, "symmetry": "Bg", "relative_intensity": null, "raman_active": true, "kinetic_energy": "Hg 98%"}, {"frequency_cm-1": 58, "symmetry": "Au (∥ b)", "relative_intensity": 0, "raman_active": false, "kinetic_energy": "Hg 93%"}, {"frequency_cm-1": 63, "symmetry": "Ag", "relative_intensity": null, "raman_active": true, "kinetic_energy": "Hg 88%"}, {"frequency_cm-1": 64, "symmetry": "Bg", "relative_intensity": null, "raman_active": true, "kinetic_energy": "Hg 88%"}, {"frequency_cm-1": 74, "symmetry": "Bg", "relative_intensity": null, "raman_active": true, "kinetic_energy": "Hg 80%"}, {"frequency_cm-1": 80, "symmetry": "Bu (⊥ b)", "relative_intensity": 0, "raman_active": false, "kinetic_energy": "Hg 59%, O 20%, As 20%"}, {"frequency_cm-1": 83, "symmetry": "Bu (⊥ b)", "relative_intensity": 0, "raman_active": false, "kinetic_energy": "Hg 52%, O 30%, As 18%"}, {"frequency_cm-1": 84, "symmetry": "Au (∥ b)", "relative_intensity": 0, "raman_active": false, "kinetic_energy": "O 61%, As 25%"}, {"frequency_cm-1": 87, "symmetry": "Ag", "relative_intensity": null, "raman_active": true, "kinetic_energy": "As 49%, O 45%", "motion": "shifts HAsO₄ groups"}, {"frequency_cm-1": 98, "symmetry": "Au (∥ b)", "relative_intensity": 0, "raman_active": false, "kinetic_energy": "O 40%, Hg 31%, As 29%", "motion": "shifts HAsO₄ groups"}, {"frequency_cm-1": 100, "symmetry": "Bu (⊥ b)", "relative_intensity": 0, "raman_active": false, "kinetic_energy": "O 52%, As 32%, Hg 16%", "motion": "shifts HAsO₄ groups"}, {"frequency_cm-1": 101, "symmetry": "Ag", "relative_intensity": null, "raman_active": true, "kinetic_energy": "O 49%, As 45%", "motion": "shifts HAsO₄ groups"}, {"frequency_cm-1": 116, "symmetry": "Bg", "relative_intensity": null, "raman_active": true, "kinetic_energy": "As 46%, O 44%", "motion": "shifts HAsO₄ groups"}, {"frequency_cm-1": 124, "symmetry": "Ag", "relative_intensity": null, "raman_active": true, "kinetic_energy": "O 47%, As 35%, Hg 17%", "motion": "shifts HAsO₄ groups"}, {"frequency_cm-1": 124, "symmetry": "Au (∥ b)", "relative_intensity": 0, "raman_active": false, "kinetic_energy": "O 72%, As 27%"}, {"frequency_cm-1": 131, "symmetry": "Bg", "relative_intensity": null, "raman_active": true, "kinetic_energy": "As 49%, O 46%", "motion": "shifts HAsO₄ groups"}, {"frequency_cm-1": 131, "symmetry": "Bu (⊥ b)", "relative_intensity": 1, "raman_active": false, "kinetic_energy": "O 57%, Hg 26%, As 16%"}, {"frequency_cm-1": 134, "symmetry": "Bu (⊥ b)", "relative_intensity": 0, "raman_active": false, "kinetic_energy": "O 78%, As 17%", "motion": "turns HAsO₄ groups"}, {"frequency_cm-1": 142, "symmetry": "Bg", "relative_intensity": null, "raman_active": true, "kinetic_energy": "O 86%", "motion": "turns HAsO₄ groups"}, {"frequency_cm-1": 144, "symmetry": "Ag", "relative_intensity": null, "raman_active": true, "kinetic_energy": "O 90%", "motion": "turns HAsO₄ groups"}, {"frequency_cm-1": 166, "symmetry": "Au (∥ b)", "relative_intensity": 0, "raman_active": false, "kinetic_energy": "Hg 46%, O 40%"}, {"frequency_cm-1": 175, "symmetry": "Bg", "relative_intensity": null, "raman_active": true, "kinetic_energy": "O 86%", "motion": "turns HAsO₄ groups"}, {"frequency_cm-1": 184, "symmetry": "Ag", "relative_intensity": null, "raman_active": true, "kinetic_energy": "Hg 78%, O 20%"}, {"frequency_cm-1": 190, "symmetry": "Au (∥ b)", "relative_intensity": 0, "raman_active": false, "kinetic_energy": "O 67%, Hg 24%"}, {"frequency_cm-1": 211, "symmetry": "Ag", "relative_intensity": null, "raman_active": true, "kinetic_energy": "O 83%", "motion": "turns HAsO₄ groups"}, {"frequency_cm-1": 217, "symmetry": "Bu (⊥ b)", "relative_intensity": 0, "raman_active": false, "kinetic_energy": "O 74%"}, {"frequency_cm-1": 231, "symmetry": "Au (∥ b)", "relative_intensity": 0, "raman_active": false, "kinetic_energy": "As 46%, O 28%, Hg 25%", "motion": "shifts HAsO₄ groups"}, {"frequency_cm-1": 240, "symmetry": "Au (∥ b)", "relative_intensity": 0, "raman_active": false, "kinetic_energy": "O 81%, As 15%", "motion": "turns HAsO₄ groups"}, {"frequency_cm-1": 244, "symmetry": "Bg", "relative_intensity": null, "raman_active": true, "kinetic_energy": "O 84%", "motion": "turns HAsO₄ groups"}, {"frequency_cm-1": 247, "symmetry": "Bg", "relative_intensity": null, "raman_active": true, "kinetic_energy": "O 49%, As 40%"}, {"frequency_cm-1": 261, "symmetry": "Bu (⊥ b)", "relative_intensity": 2, "raman_active": false, "kinetic_energy": "O 92%"}, {"frequency_cm-1": 268, "symmetry": "Ag", "relative_intensity": null, "raman_active": true, "kinetic_energy": "O 77%"}, {"frequency_cm-1": 272, "symmetry": "Bu (⊥ b)", "relative_intensity": 1, "raman_active": false, "kinetic_energy": "O 82%", "motion": "bends HAsO₄ groups"}, {"frequency_cm-1": 276, "symmetry": "Ag", "relative_intensity": null, "raman_active": true, "kinetic_energy": "O 91%", "motion": "bends HAsO₄ groups"}, {"frequency_cm-1": 279, "symmetry": "Au (∥ b)", "relative_intensity": 0, "raman_active": false, "kinetic_energy": "O 87%", "motion": "bends HAsO₄ groups"}, {"frequency_cm-1": 282, "symmetry": "Bg", "relative_intensity": null, "raman_active": true, "kinetic_energy": "O 80%, As 15%", "motion": "bends HAsO₄ groups"}, {"frequency_cm-1": 314, "symmetry": "Au (∥ b)", "relative_intensity": 1, "raman_active": false, "kinetic_energy": "O 87%", "motion": "bends HAsO₄ groups"}, {"frequency_cm-1": 331, "symmetry": "Bu (⊥ b)", "relative_intensity": 2, "raman_active": false, "kinetic_energy": "O 59%, As 36%", "motion": "bends HAsO₄ groups"}, {"frequency_cm-1": 335, "symmetry": "Bg", "relative_intensity": null, "raman_active": true, "kinetic_energy": "O 89%", "motion": "bends HAsO₄ groups"}, {"frequency_cm-1": 339, "symmetry": "Ag", "relative_intensity": null, "raman_active": true, "kinetic_energy": "O 67%, As 31%", "motion": "bends HAsO₄ groups"}, {"frequency_cm-1": 366, "symmetry": "Bu (⊥ b)", "relative_intensity": 12, "raman_active": false, "kinetic_energy": "O 84%", "motion": "bends HAsO₄ groups"}, {"frequency_cm-1": 379, "symmetry": "Ag", "relative_intensity": null, "raman_active": true, "kinetic_energy": "O 85%", "motion": "bends HAsO₄ groups"}, {"frequency_cm-1": 389, "symmetry": "Au (∥ b)", "relative_intensity": 0, "raman_active": false, "kinetic_energy": "O 76%, As 20%", "motion": "bends HAsO₄ groups"}, {"frequency_cm-1": 400, "symmetry": "Bg", "relative_intensity": null, "raman_active": true, "kinetic_energy": "O 79%, As 18%", "motion": "bends HAsO₄ groups"}, {"frequency_cm-1": 414, "symmetry": "Ag", "relative_intensity": null, "raman_active": true, "kinetic_energy": "O 90%", "motion": "bends HAsO₄ groups"}, {"frequency_cm-1": 421, "symmetry": "Bg", "relative_intensity": null, "raman_active": true, "kinetic_energy": "O 92%", "motion": "bends HAsO₄ groups"}, {"frequency_cm-1": 425, "symmetry": "Bu (⊥ b)", "relative_intensity": 1, "raman_active": false, "kinetic_energy": "O 92%", "motion": "bends HAsO₄ groups"}, {"frequency_cm-1": 428, "symmetry": "Au (∥ b)", "relative_intensity": 0, "raman_active": false, "kinetic_energy": "O 91%", "motion": "bends HAsO₄ groups"}, {"frequency_cm-1": 452, "symmetry": "Ag", "relative_intensity": null, "raman_active": true, "kinetic_energy": "O 88%", "motion": "bends HAsO₄ groups"}, {"frequency_cm-1": 463, "symmetry": "Au (∥ b)", "relative_intensity": 1, "raman_active": false, "kinetic_energy": "O 92%", "motion": "bends HAsO₄ groups"}, {"frequency_cm-1": 490, "symmetry": "Bg", "relative_intensity": null, "raman_active": true, "kinetic_energy": "O 81%", "motion": "bends HAsO₄ groups"}, {"frequency_cm-1": 496, "symmetry": "Bu (⊥ b)", "relative_intensity": 1, "raman_active": false, "kinetic_energy": "O 81%", "motion": "bends HAsO₄ groups"}, {"frequency_cm-1": 739, "symmetry": "Bg", "relative_intensity": null, "raman_active": true, "kinetic_energy": "O 82%, As 15%", "motion": "stretches As–O"}, {"frequency_cm-1": 741, "symmetry": "Au (∥ b)", "relative_intensity": 0, "raman_active": false, "kinetic_energy": "O 86%", "motion": "stretches As–O"}, {"frequency_cm-1": 741, "symmetry": "Ag", "relative_intensity": null, "raman_active": true, "kinetic_energy": "O 79%, As 20%", "motion": "stretches As–O"}, {"frequency_cm-1": 745, "symmetry": "Bu (⊥ b)", "relative_intensity": 8, "raman_active": false, "kinetic_energy": "O 80%, As 18%", "motion": "stretches As–O"}, {"frequency_cm-1": 768, "symmetry": "Ag", "relative_intensity": null, "raman_active": true, "kinetic_energy": "O 86%", "motion": "stretches As–O antisymmetrically"}, {"frequency_cm-1": 773, "symmetry": "Bu (⊥ b)", "relative_intensity": 21, "raman_active": false, "kinetic_energy": "O 83%, As 16%", "motion": "stretches As–O antisymmetrically"}, {"frequency_cm-1": 775, "symmetry": "Bg", "relative_intensity": null, "raman_active": true, "kinetic_energy": "O 86%", "motion": "stretches As–O antisymmetrically"}, {"frequency_cm-1": 783, "symmetry": "Au (∥ b)", "relative_intensity": 11, "raman_active": false, "kinetic_energy": "O 82%, As 17%", "motion": "stretches As–O antisymmetrically"}, {"frequency_cm-1": 806, "symmetry": "Bu (⊥ b)", "relative_intensity": 7, "raman_active": false, "kinetic_energy": "O 85%", "motion": "stretches As–O"}, {"frequency_cm-1": 809, "symmetry": "Ag", "relative_intensity": null, "raman_active": true, "kinetic_energy": "O 80%, As 18%", "motion": "stretches As–O antisymmetrically"}, {"frequency_cm-1": 814, "symmetry": "Bg", "relative_intensity": null, "raman_active": true, "kinetic_energy": "O 81%, As 18%", "motion": "stretches As–O antisymmetrically"}, {"frequency_cm-1": 823, "symmetry": "Au (∥ b)", "relative_intensity": 0, "raman_active": false, "kinetic_energy": "O 82%, As 18%", "motion": "stretches As–O antisymmetrically"}, {"frequency_cm-1": 825, "symmetry": "Bu (⊥ b)", "relative_intensity": 7, "raman_active": false, "kinetic_energy": "O 90%", "motion": "stretches As–O"}, {"frequency_cm-1": 832, "symmetry": "Ag", "relative_intensity": null, "raman_active": true, "kinetic_energy": "O 92%", "motion": "stretches As–O"}, {"frequency_cm-1": 843, "symmetry": "Bg", "relative_intensity": null, "raman_active": true, "kinetic_energy": "O 85%", "motion": "stretches As–O"}, {"frequency_cm-1": 843, "symmetry": "Au (∥ b)", "relative_intensity": 0, "raman_active": false, "kinetic_energy": "O 86%", "motion": "stretches As–O"}, {"frequency_cm-1": 908, "symmetry": "Bu (⊥ b)", "relative_intensity": 1, "raman_active": false, "kinetic_energy": "H 96%", "motion": "bends HAsO₄ groups"}, {"frequency_cm-1": 914, "symmetry": "Bg", "relative_intensity": null, "raman_active": true, "kinetic_energy": "H 91%", "motion": "bends HAsO₄ groups"}, {"frequency_cm-1": 923, "symmetry": "Ag", "relative_intensity": null, "raman_active": true, "kinetic_energy": "H 95%", "motion": "bends HAsO₄ groups"}, {"frequency_cm-1": 927, "symmetry": "Au (∥ b)", "relative_intensity": 5, "raman_active": false, "kinetic_energy": "H 93%", "motion": "bends HAsO₄ groups"}, {"frequency_cm-1": 1305, "symmetry": "Bu (⊥ b)", "relative_intensity": 3, "raman_active": false, "kinetic_energy": "H 96%", "motion": "bends HAsO₄ groups"}, {"frequency_cm-1": 1308, "symmetry": "Bg", "relative_intensity": null, "raman_active": true, "kinetic_energy": "H 97%", "motion": "bends HAsO₄ groups"}, {"frequency_cm-1": 1309, "symmetry": "Ag", "relative_intensity": null, "raman_active": true, "kinetic_energy": "H 96%", "motion": "bends HAsO₄ groups"}, {"frequency_cm-1": 1313, "symmetry": "Au (∥ b)", "relative_intensity": 0, "raman_active": false, "kinetic_energy": "H 96%", "motion": "bends HAsO₄ groups"}, {"frequency_cm-1": 2514, "symmetry": "Bu (⊥ b)", "relative_intensity": 100, "raman_active": false, "kinetic_energy": "H 92%", "motion": "stretches O–H"}, {"frequency_cm-1": 2520, "symmetry": "Ag", "relative_intensity": null, "raman_active": true, "kinetic_energy": "H 92%", "motion": "stretches O–H"}, {"frequency_cm-1": 2594, "symmetry": "Au (∥ b)", "relative_intensity": 0, "raman_active": false, "kinetic_energy": "H 92%", "motion": "stretches O–H"}, {"frequency_cm-1": 2618, "symmetry": "Bg", "relative_intensity": null, "raman_active": true, "kinetic_energy": "H 92%", "motion": "stretches O–H"}]}, "ground_state": {"method": "r²SCAN+rVV10", "program": "dft", "energy_above_hull_meV_per_atom": 4, "magnetic_order": "none"}, "notes_on_the_results": {"notes": ["The Born charges, as means over directions and each element's atoms, are 2.00 for Hg, 0.91 for H, 3.84 for As and −1.94 for O. A line's dipole needn't follow from the mean Born charges, since their principal values run from 1.27 to 2.89 for Hg, from 0.23 to 2.12 for H and from −3.63 to −1.05 for O.", "A proton lies in a short hydrogen bond, which harmonic vibrations describe poorly."]}, "run_times": {"this_property": ["r²SCAN+rVV10 finite-difference Γ-point phonons with their ground state (30 atoms, 45 k-points): 17 min on 16 vCPUs (Intel Xeon).", "r²SCAN DFPT permittivity and Born charges with their ground state (30 atoms, 45 k-points, further k-points of its own for the field's response): 63 s on 16 vCPUs (Intel Xeon).", "Together these used 4.8 vCPU-hours."]}}